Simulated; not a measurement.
{"formula": "Hf2Zr8MnSb5", "space_group": "I422", "property": "magnetic ground state among collinear orders", "method": {"name": "r²SCAN", "program": "dft", "known_error": "On metals of V to Ni other than oxides and halides in our tests, it told rightly whether a magnet has a net moment or is an antiferromagnet in 82 of 96, made strong magnets' net moments 14% too large on average, and gave moments to 13 of 22 that have no magnetic order. Its competing phases and elements may have used any of our builds. Put on one zero, their energies agreed within 0.13 meV per atom in nine of ten, but about one magnetic run in fifty ended in another state."}, "notes": ["The moments are spins alone, and a site's is that within a sphere whose radius is about 0.4 of its atom's shortest bond.", "The values with spin–orbit coupling rest on a further run, with no atom moved and the spins started along c. All the others leave it out.", "Plain r²SCAN's moments in the antiferromagnetic metals that we tested were about right where the measured ones are large, but 1 to 2 μB too high where those are about 2 μB or less. Plain r²SCAN also gives moments, small or large, to many metals that have no magnetic order."], "caution": "Some of these results are doubtful; see the notes after them.", "structure": {"cell": {"a": 11.154, "c": 5.579}, "sites": [["Hf", "4c", 0, 0.5, 0], ["Zr", "16k", 0.0777, 0.2186, 0.2429], ["Mn", "2a", 0, 0, 0], ["Sb", "2b", 0, 0, 0.5], ["Sb", "8j", 0.162, 0.662, 0.25]], "relaxed_in": "r²SCAN", "starting_structure": "a calculated one, made by putting other elements into a structure from the Materials Project or the Crystallography Open Database and relaxing it with the learned potential PET-OMat"}, "values": {"magnetic_order": "antiferromagnetic", "kind_of_order_is_decided_in_this_method": true, "net_moment_μB_per_formula_unit": 0.0, "site_moments_μB": {"Zr": [0.12, -0.12], "Mn": [3.63, -3.63]}, "with_spin_orbit": {"sizes_of_spin_moments_μB": {"Mn": 3.63}}, "without_it_on_the_same_k_points": {"sizes_of_spin_moments_μB": {"Mn": 3.63}}, "list_of_orders": [{"order": "the ground state's order (spins opposed in none of the Mn–Mn pairs at 5.57 Å and all at 8.37 Å)", "energy_meV_per_magnetic_atom": -25}, {"order": "spins opposed in none of the Mn–Mn pairs at 5.57 Å and half at 8.37 Å", "energy_meV_per_magnetic_atom": -1.2}, {"order": "parallel spins", "energy_meV_per_magnetic_atom": 0}, {"order": "spins opposed in all of the Mn–Mn pairs at 5.57 Å and half at 8.37 Å", "energy_meV_per_magnetic_atom": 24}]}, "ground_state": {"method": "r²SCAN", "program": "dft", "energy_above_hull_meV_per_atom": 5}, "notes_on_the_results": {"notes": ["By their coarse meshes of k-points, the list's energies can be several meV off.", "Spins are parallel out to 5.58 Å, and opposed in all of the Mn–Mn pairs at 8.37 Å and in none at 11.16 Å. The spins form alternating (100) layers, 5.6 Å apart.", "This is the lowest state found from four collinear starts. The list's distances and energies, per Mn, are from rougher runs with fewer k-points, on the structure relaxed from parallel spins. With the two compared states relaxed and with the full k-points, this state lies 30 meV per Mn below parallel spins."]}}